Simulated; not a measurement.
{"fragment": "Mo((CH3)3CN)2Cl2", "formula": "MoC8H18N2Cl2", "covered_by": "CO*, 16 in the cell, or 9.1 a nm²", "face": "Mo(110)", "about": "Part of a network of reactions for the thermal atomic layer deposition of Mo on itself. The slab was cut from the crystal at rev-vdW-DF2's lattice (a = 3.149 Å), and is 6.7 Å thick, with its lowest 50% of atoms held. In rev-vdW-DF2's tests of this slab with Cl, CO and an adatom, a finer k-mesh than the energies' moved an energy of adsorption by up to 0.03 eV (1.5%), a wider cell (where the site was the same) by 0.02 eV (0.8%), and more held layers by 0.02 eV (0.9%), where the percentages are of those energies' mean size. ", "method": "Plane-wave PAW DFT in our DFT code. rev-vdW-DF2 made the structures and vibrations, from starts that learned potentials proposed, and r²SCAN+rVV10, optB88-vdW and RPBE are single points on those structures. optB88-vdW is close kin to rev-vdW-DF2, so their agreement shows little. RPBE has no dispersion, so it binds large fragments too weakly, to the slab and to each other. A star marks what is adsorbed. Energies are electronic, with no zero-point energy unless they say so. PET-MAD ran with D3 dispersion. The slab is Mo100, with its lowest 50 atoms held, in a cell of 1.75 nm² by 30 Å, with a dipole correction. Its k-mesh is 2×2 shifted for structures and 3×3 for energies, which are extrapolated from a Gaussian smearing of 0.2 eV. Each energy had a search for lower electronic states. rev-vdW-DF2's also tested for a magnet, and the other methods have spin only where it found one. In a bond or a structure the slab's atoms are marked (s) and the layer's (l), and z is from the slab's highest atom under the layer alone. Atoms count as bonded within 1.22 times the sum of their covalent radii plus 0.1 Å, and hollows of different stacking aren't told apart. Wavenumbers are with the slab held still, so by the reduced mass the stretch of a bond to one of its atoms is too low, by up to about half where that atom is much the lighter. The layer is held still too, so the stretch of a heavy atom's bond to one of its light atoms can be several times too low. The layer's copies are spectators, and whatever the equation names is added to them. Every structure has that same count, which stay whole on the slab but are arranged anew, and its energy is taken against the layer alone, as its own search arranged it, which needn't be the lowest way. What is added can squeeze the spectators into the rest of a small cell, which can cost more than on a wide face at this coverage. Only a metal atom that is added, bare or in a complex, may bond to spectators, and not if one of its ligands is their like. Any other bond to one counts as another species, and so as another step. Whether such a layer would form, or last at a process's temperature, isn't tested here.", "the_layer_alone_in_rev-vdW-DF2": {"copies_by_their_bonds": {"C to 1 Mo": 5, "C to 3 Mo": 4, "C to 2 Mo": 3, "C to 2 Mo; O to 1 Mo": 2, "C to 3 Mo; O to 1 Mo": 1, "C to 4 Mo; O to 2 Mo": 1}}, "known_errors": ["Against 9 binding energies of H, O and small molecules on Ru, Rh and Ir, derived from measurements, the mean absolute error was 0.33 eV (29% of the mean size) in rev-vdW-DF2, 0.49 (43%) in r²SCAN+rVV10, 0.33 (29%) in optB88-vdW and 0.29 (25%) in RPBE. In rev-vdW-DF2, all of them were too strong. RPBE's error is mostly that of NH₃ and two alkanes, which it binds too weakly or not at all. In rev-vdW-DF2, 7 differences between them of over 0.2 eV (0.61 on average) were 25% off, and 100% had the right sign. So rev-vdW-DF2 missed our pass mark (0.2 eV and 25%, with differences under 50% off and 85% right in sign). Trends between faces are barely tested. No measured case had a halogen, a precursor or a large ligand, or was on Mo or a compound.", "In all 26 whole reactions that were checked against tabulated enthalpies (of metal halides, carbonyls and RuO₄), all four methods put the way from the gaseous precursor to the film too far uphill, by a mean 1.6 to 1.9 eV a molecule (47% to 57% of the mean size). Their spread doesn't show this error, and how it's shared among the steps is unknown.", "That check is of clean faces. Among spectators only two values were checked, water's binding among O on Ru and CO's barrier to burning among O on Rh (with 0.44 of a layer, against the measured 0.5), and the mean absolute error was 0.18 eV (20% of the mean size) in rev-vdW-DF2, 0.33 (37%) in r²SCAN+rVV10, 0.18 (21%) in optB88-vdW and 0.27 (30%) in RPBE. These are too few for a pass.", "A lower arrangement may exist. A fragment that is no step's reactant has seldom had such a start.", "Of 161 random states and tops on covered faces, a search twice as long from another seed found one lower by over 0.1 eV for 29 (18%), by 1.12 eV at most, and only a higher one for 25. It found one for 1 of the 2 that had none.", "In 14 random cases with no spin in the narrower cells, VASP's r²SCAN+rVV10 gave the saddles' heights over their two ends within 0.008 eV of this program's on average (1.0% of their mean size), and 0.04 eV at worst."], "search": "The learned potential PET-MAD relaxed 56 starts, and then 32 changes to the lowest. The starts brought the free molecule down onto the layer or into a hole in it, or took its poses from the clean face, so a lower form may lie behind a barrier. One more had DFT's state on the clean face, held while the spectators settled. Some were set aside, as it broke up (12 starts). Another learned potential relaxed the lowest again. DFT relaxed 7 of the proposed structures. The given state is from one that was taken from the path of a step.", "reaction": "Mo((CH3)3CN)2Cl2(g) → Mo((CH3)3CN)2Cl2*", "its_energy_eV": {"covered": {"rev-vdW-DF2": -2.47, "r²SCAN+rVV10": -3.12, "optB88-vdW": -2.49, "RPBE": 2.83, "range": "5.95 eV, 218% of their mean size (0.65 eV without RPBE)", "signs": "differ, but only by RPBE's"}, "clean": {"rev-vdW-DF2": -5.53, "r²SCAN+rVV10": -6.12, "optB88-vdW": -5.54, "RPBE": -2.32}}, "rise_from_the_clean_face_eV": {"rev-vdW-DF2": 3.06, "r²SCAN+rVV10": 3.0, "optB88-vdW": 3.05, "RPBE": 5.15, "range": "2.15 eV, 60% of their mean size (0.06 eV without RPBE)", "signs": "agree"}, "in_rev-vdW-DF2": {"bonded": "Mo to 3 Mo; H to 1 Mo; N to 1 Mo (×2); Cl to 3 Mo; Cl to 2 Mo", "bonded_on_the_clean_face": "Mo to 3 Mo; N to 1 Mo (×2); Cl to 3 Mo (×2)", "bonds_to_the_slab_Å": {"Mo1–Mo(s)": [2.57, 2.62, 2.68], "H10–Mo(s)": [2.14], "N15–Mo(s)": [2.02], "N29–Mo(s)": [1.98], "Cl30–Mo(s)": [2.45, 2.57, 2.58], "Cl31–Mo(s)": [2.61, 2.8]}, "own_bonds_Å": {"C2–C6": 1.52, "C6–C7": 1.51, "C6–C11": 1.54, "Mo1–N15": 1.91, "C6–N15": 1.47, "C16–C20": 1.54, "C20–C21": 1.53, "C20–C25": 1.54, "Mo1–N29": 1.93, "C20–N29": 1.5, "Mo1–Cl30": 2.98, "Mo1–Cl31": 2.42}, "bader_charge_e": -1.18, "bader_charges_e": {"Mo1": 1.16, "C2": 0.02, "C6": 0.35, "C7": -0.01, "C11": -0.0, "N15": -1.11, "C16": -0.01, "C20": 0.32, "C21": 0.03, "C25": 0.03, "N29": -1.07, "Cl30": -0.54, "Cl31": -0.56}, "work_function_eV": {"the_layer_alone": 6.41, "with_it": 5.38}, "wavenumbers_cm-1": "69 80 99 114 118 133 134 149 167 172 190 199 208 212 217 223 238 252 262 269 289 299 315 322 328 336 374 382 403 407 446 491 509 519 527 615 657 771 798 893 894 895 915 919 926 937 971 981 996 1005 1040 1132 1142 1186 1195 1197 1231 1308 1341 1343 1352 1365 1378 1380 1383 1409 1422 1427 1434 1442 1442 1449 1454 1462 1464 2595 2769 2878 2934 2960 2966 2984 2996 3004 3008 3026 3031 3035 3043 3073 3084 3085 3090", "to_the_nearest_spectators_Å": ["H5–O(l) 2.23", "H26–O(l) 2.33", "H10–C(l) 2.59"], "structure_Å": "Mo1 0.00 0.00 2.13; C2 1.36 -3.73 3.17; H3 1.22 -4.59 3.83; H4 1.66 -4.14 2.18; H5 2.20 -3.12 3.53; C6 0.08 -2.92 3.06; C7 -1.09 -3.81 2.68; H8 -1.29 -4.59 3.43; H9 -1.99 -3.19 2.56; H10 -0.83 -4.41 1.76; C11 -0.26 -2.27 4.41; H12 -1.20 -1.70 4.35; H13 0.55 -1.62 4.75; H14 -0.40 -3.05 5.17; N15 0.18 -1.90 2.00; C16 0.57 1.39 4.69; H17 0.00 2.25 4.30; H18 0.69 1.55 5.78; H19 -0.06 0.48 4.61; C20 1.95 1.24 4.02; C21 2.68 2.58 4.10; H22 3.67 2.53 3.63; H23 2.11 3.39 3.64; H24 2.83 2.83 5.16; C25 2.77 0.20 4.79; H26 3.80 0.14 4.42; H27 2.81 0.50 5.85; H28 2.33 -0.81 4.73; N29 1.70 0.78 2.62; Cl30 -0.31 2.94 1.72; Cl31 -2.40 0.33 2.09; Mo(s) -0.50 1.23 -0.20; Mo(s) 0.31 -1.53 0.02; Mo(s) 1.97 0.74 0.65; Mo(s) -1.47 -3.89 -0.22; Mo(s) -1.48 3.82 -0.24; Mo(s) 1.33 3.65 -0.12; Mo(s) -3.30 1.23 -0.18; Mo(s) -2.39 -1.29 -0.19; O(l) 3.79 -1.72 2.85; O(l) 5.48 0.74 2.93; C(l) 0.36 -6.70 1.63"}, "doubts": ["Some of these results are doubtful; see the notes after them."], "notes_on_the_results": {"doubts": ["Mo((CH3)3CN)2Cl2*, with the layer, moves an atom of the slab by about 1.03 Å, so it doesn't simply lie on the face as that was cut.", "On PET-MAD 12 of 56 starts of Mo((CH3)3CN)2Cl2* broke up, so it may split where it reaches the slab, as most of those starts put it in a ready hole in the layer. Its state is only the lowest that stayed whole.", "In Mo((CH3)3CN)2Cl2* one Mo–Cl bond is 2.98 Å, against another's 2.42, so that ligand has nearly left.", "In rev-vdW-DF2 1 of 5 starts of Mo((CH3)3CN)2Cl2* on the clean face didn't stay as they were. The lowest of those became Mo((CH3)3CN)2Cl* + Cl*, 0.01 eV below the given state, which may be short-lived.", "On PET-MAD 58 of 112 starts of Mo((CH3)3CN)2Cl2* on the clean face broke up, so it may split as it lands. Its state is only the lowest that stayed whole."]}, "run_times": ["a search for a fragment's layers with the learned potential PET-MAD (166 atoms): 9,360 s on 16 vCPUs (AMD EPYC).", "anneals by molecular dynamics, and relaxations with a learned potential, and not DFT (132 atoms): 78 s on one shared H100.", "relaxations with a learned potential, and not DFT, 2 runs (132 to 163 atoms): 2 to 4 s each on one shared H100.", "rev-vdW-DF2 relaxation of a slab in our DFT code, 12 runs (132 to 163 atoms): 332 to 2,703 s each on 16 vCPUs (AMD EPYC, Intel Xeon).", "rev-vdW-DF2 single point on a slab in our DFT code, with a search for lower electronic states, 3 runs (132 atoms): 73 to 453 s each on 16 vCPUs (AMD EPYC, Intel Xeon).", "a search for a fragment's poses with the learned potential PET-MAD (131 atoms): 2,173 s on 16 vCPUs (AMD EPYC).", "a search for a fragment's poses among spectators with the learned potential PET-MAD (163 atoms): 2,240 s on 16 vCPUs (AMD EPYC).", "a search for spectators' places around a held fragment with the learned potential PET-MAD (163 atoms): 312 s on 16 vCPUs (AMD EPYC).", "a run of our DFT code that needed more memory, 4 runs (132 to 163 atoms): 203 to 418 s each on 16 vCPUs (AMD EPYC, Intel Xeon).", "rev-vdW-DF2 single point on a slab in our DFT code, with a search for lower electronic states, 4 runs (132 to 163 atoms): 299 to 1,333 s each on 32 vCPUs (AMD EPYC, Intel Xeon).", "r²SCAN+rVV10 single point on a slab in our DFT code, with a search for lower electronic states, 4 runs (132 to 163 atoms): 353 to 847 s each on 16 vCPUs (AMD EPYC, Intel Xeon).", "optB88-vdW single point on a slab in our DFT code, with a search for lower electronic states, 4 runs (132 to 163 atoms): 128 to 208 s each on 16 vCPUs (AMD EPYC, Intel Xeon).", "RPBE single point on a slab in our DFT code, with a search for lower electronic states, 4 runs (132 to 163 atoms): 118 to 350 s each on 16 vCPUs (AMD EPYC, Intel Xeon).", "rev-vdW-DF2 force constants of an adsorbate by finite differences in our DFT code, 6 runs (163 atoms): 1,936 to 3,315 s each on 16 vCPUs (Intel Xeon).", "rev-vdW-DF2 relaxation with a molecule's height held in our DFT code, with the learned potential PET-MAD choosing the steps (163 atoms): 810 s on 16 vCPUs (AMD EPYC)."]}